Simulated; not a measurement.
{"formula": "CaGa", "space_group": "Cmcm", "property": "electric field gradients and quadrupole couplings", "method": {"name": "r²SCAN", "program": "dft", "known_error": "In our tests on 74 crystals, 83 quadrupole couplings of various elements lay typically 10% from the measured ones, and within 25% four times in five, though small ones can be far off."}, "notes": ["The gradients are for atoms at rest. Vzz is the tensor's principal value of largest size. A coupling is the size of eQVzz/h, for the isotope's tabulated quadrupole moment Q (Stone, IAEA, INDC(NDS)-0833, 2021)."], "caution": "Some of these results are doubtful; see the notes after them.", "values": {"sites": {"Ca": {"Vzz_1e21_V_per_m2": 0.99, "asymmetry": 0.25, "isotope": "43Ca", "quadrupole_coupling_size_MHz": 0.976, "highest_NQR_line_MHz": 0.208}, "Ga": {"Vzz_1e21_V_per_m2": 6.55, "asymmetry": 0.06, "Vzz_axis": "along a", "isotope": "69Ga", "quadrupole_coupling_size_MHz": 27.1, "highest_NQR_line_MHz": 13.5}}}, "structure": {"cell": {"a": 4.11, "b": 11.474, "c": 4.366}, "sites": [["Ca", "4c", 0, 0.1455, 0.25], ["Ga", "4c", 0, 0.4335, 0.25]], "relaxed_in": "r²SCAN", "starting_structure": "a calculated one from the Materials Project"}, "ground_state": {"method": "r²SCAN", "program": "dft", "energy_above_hull_meV_per_atom": 0, "magnetic_order": "none"}, "notes_on_the_results": {"notes": ["By Löwdin's projections, Ga's p orbital along the axis of Vzz holds 0.79 electrons, and the two across it 0.87 each on average. These counts move charge from anions to cations, so they compare only between sites with like neighbours, and to about 0.03 electron. So small an imbalance says little about the gradient.", "At Ca, a coarser mesh of k-points may change the gradient by up to a quarter, or by 0.04 × 10²¹ V/m² where it is small.", "The remaining notes are on the crystal's structure and ground state.", "Learned potentials relaxed some other structures of this formula and put them higher, and DFT didn't calculate them, so one may still be lower."]}, "run_times": {"this_property": ["r²SCAN single point with electric field gradients, 2 runs (4 atoms): 5 s (3,840 k-points) and 11 s (10,164 k-points) on 16 vCPUs (AMD EPYC).", "r²SCAN single point (4 atoms, 2,112 k-points): 12 s on 4 vCPUs (AMD EPYC).", "Together these used 5.1 vCPU-minutes."]}}